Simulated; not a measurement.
{"formula": "RbSrIrH6", "space_group": "F-43m", "property": "Mössbauer parameters", "of": {"nucleus": "193Ir"}, "method": {"name": "r²SCAN", "program": "dft", "known_error": "In our tests its isomer shifts missed 7 measured ones by 0.12 mm/s on average, of a range of 2.5, but none was in an alloy."}, "notes": ["The parameters are for atoms at rest. They are calculated with harder PAW data than usual. Velocities are for the γ ray of 73 keV.", "The isomer shift is against Ir metal, from the density at the nucleus by a straight line that is fitted to the measured shifts of 7 sites. So few sites make the known error itself unsure, and five of them are complex ions, which we calculated in salts of our own choice.", "The line was fitted to shifts from −2.26 to +0.26 mm/s, so one outside that range may be further off.", "The values leave out spin–orbit coupling.", "The remaining notes are on the crystal's structure and ground state.", "The gap in r²SCAN is typically 20 to 30% too narrow, by our tests.", "With spin–orbit coupling a gap in r²SCAN is usually too narrow, so it needn't be nearer the real one than the gap without."], "structure": {"cell": {"a": 7.922}, "sites": [["Rb", "4a", 0, 0, 0], ["Sr", "4b", 0.5, 0.5, 0.5], ["Ir", "4c", 0.25, 0.25, 0.25], ["H", "24g", 0.0383, 0.25, 0.25]], "relaxed_in": "r²SCAN", "starting_structure": "a calculated one, made by putting other elements into a structure from the Materials Project or the Crystallography Open Database and relaxing it with the learned potential PET-OMat"}, "values": {"sites": {"Ir": {"isomer_shift_mm_per_s": 0.32, "quadrupole_splitting_mm_per_s": 0}}}, "ground_state": {"method": "r²SCAN", "program": "dft", "energy_above_hull_meV_per_atom": 0, "magnetic_order": "none"}, "notes_on_the_results": {"notes": ["By Löwdin's projections, Ir's d orbitals hold 8.07 electrons. These counts move charge from anions to cations, so they compare only between sites with like neighbours, and to about 0.03 electron."]}, "run_times": {"this_property": ["r²SCAN single point with electric field gradients (9 atoms, 7×7×7 k-mesh, 800 eV cutoff): 18 s on 4 vCPUs (Intel Xeon).", "r²SCAN single point (9 atoms, 7×7×7 k-mesh): 9 s on 4 vCPUs (Intel Xeon).", "Together these used 1.8 vCPU-minutes."]}}